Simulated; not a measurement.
{"formula": "InAsS3", "space_group": "Cmc2_1", "property": "point defect", "of": {"defect": "interstitial S"}, "method": {"name": "r²SCAN+rVV10 supercell at one k-point, searched from several starting structures in PBEsol, corrected for its size, and set against HSE06's band edges", "program": "VASP 6.6.1, with our DFT code for the band edges and the permittivity, and pydefect 0.10.1 for the correction"}, "notes": ["Charges from +4 to −2 were calculated, in a supercell of 50 atoms whose images lie 9.7 Å apart. There, at one mean-value k-point, away from Γ, VASP relaxed 23 defect structures with PBEsol, and then, with r²SCAN+rVV10, the best at each charge that the defect held. A relaxation stops, often at its first step in the second functional, once it is predicted to gain under 4 meV more in the first or 8 meV in the second, and that gain is counted. One that runs out of steps may have up to 50 meV left. The size correction (after Kumagai and Oba) uses a static permittivity of 8 to 96 by axis.", "The remaining notes are on the crystal's structure and ground state.", "The gap in r²SCAN+rVV10 is typically 20 to 30% too narrow, by our tests."], "caution": "Some of these results are doubtful; see the notes after them.", "values": {"host_band_gap_eV": 1.5, "stable_charges": [2, 0, -2], "transition_levels": [{"charges": "+2/0", "above_valence_band_eV": 0.5, "below_conduction_band_eV": 0.99}, {"charges": "0/-2", "above_valence_band_eV": 1.48, "below_conduction_band_eV": 0.02}], "formation_energy_with_fermi_level_at_valence_band_top_eV": {"+4": 0.13, "+3": 0.14, "+2": -0.04, "+1": 0.93, "0": 0.96, "-1": 3.27, "-2": 3.92}, "formation_energy_with_fermi_level_in_mid_gap_eV": 0.96, "growth_for_these_energies": {"favours_the_defect": "most", "chemical_potentials_from_elements_at_0_K_eV": {"S": 0.0}, "in_equilibrium_with": ["the phases into which the crystal would decompose, in its place", "elemental S"]}, "opposite_growth": {"chemical_potentials_from_elements_at_0_K_eV": {"S": -0.21}, "in_equilibrium_with": ["the phases into which the crystal would decompose, in its place", "solid As₂S₃ from the Materials Project", "solid As₄S₄ from the Materials Project"], "adds_to_formation_energy_eV": 0.21}, "capture_of_a_carrier": {"charge_before": 1, "captures": "hole", "zero_phonon_line_eV": 0.97, "relaxation_energy_eV": 0.85, "mean_phonon_energy_meV": null, "huang_rhys_factor": null, "classical_barrier_to_nonradiative_capture_eV": null, "emission_peak_if_radiative_eV": null, "emission_width_at_300_K_eV": null}}, "structure": {"cell": {"a": 3.692, "b": 18.704, "c": 6.313}, "sites": [["In", "4a", 0, 0.164, 0], ["As", "4a", 0, 0.3546, 0.001], ["S", "4a", 0, 0.0803, 0.3419], ["S", "4a", 0, 0.2505, 0.6501], ["S", "4a", 0, 0.4137, 0.3225]], "relaxed_in": "r²SCAN+rVV10", "starting_structure": "a calculated one from the Alexandria database"}, "ground_state": {"method": "r²SCAN+rVV10", "program": "our DFT code", "energy_above_hull_meV_per_atom": 40, "magnetic_order": "none"}, "notes_on_the_results": {"notes": ["Aligned by the mean electrostatic potential, HSE06's valence-band top lies 0.21 eV below r²SCAN+rVV10's, and its conduction-band bottom 0.17 eV above r²SCAN+rVV10's, whose gap is 1.12 eV with the supercell's settings. Unless it is said below, a deep level stays put while those edges move, so its depth changes by that edge's shift.", "The level (+2/0) takes more than one electron at once (negative U), and there the charge +1 lies 0.47 eV higher. The level (0/−2) takes more than one electron at once (negative U), and there the charge −1 lies 0.83 eV higher.", "At a charge of −2, it has 2 As at 2.24 to 2.66 Å, 1 In at 2.57 Å and 1 S at 2.73 Å, and one As atom has moved 1.6 Å off its site. At a charge of 0, it has 1 S at 2.03 Å and 1 As at 2.26 Å, and one S atom has moved 1.0 Å away from it. At a charge of +2, it has 2 S at 2.04 to 2.06 Å.", "At a charge of +4 it or the atoms near it can rearrange, but the best such structure that was found misses being stable by 0.18 eV where it comes nearest: it has 2 S at 2.01 Å.", "These energies put the crystal 40 meV per atom above its competing phases of other formulas, so it is taken as level with them, which narrows the chemical potentials' range or fixes them.", "At a charge of +1 the defect can capture a hole from the valence-band top, which frees 0.97 eV. The atoms then rearrange, by 28.8 amu^½ Å in mass-weighted distance, and give 0.85 eV to phonons, so the emission peaks at 0.13 eV. Of that relaxation, 0.21 eV is the correction for the cell's size, mostly for the ions' polarisation beyond it. The motion and its forces are only those within the cell. An atom moves by 1.5 Å or more, so that distance is too long if a like site lies nearer. By the forces that set off that motion, the phonons' mean energy is 8 meV, and so the Huang–Rhys factor is 110. That makes the band 0.19 eV wide at half its height in the cold, and 0.49 eV at 300 K. The two states' parabolas cross 0.00 eV up, which is the classical barrier to capture without light. Any error in HSE06's gap passes into these energies. This capture is at the level (+2/+1), 0.97 eV above the valence-band top and 0.53 eV below the conduction-band bottom. That isn't among the levels above, since the state at a charge of +1 misses being stable by 0.47 eV where it comes nearest. In that state, with one unpaired electron and 42% of the atoms' spin on two S, it has 1 S at 1.98 Å and 1 As at 2.33 Å, and one S atom has moved 1.0 Å away from it. One pair of parabolas doesn't describe so long a move, so the phonons' energy, the Huang–Rhys factor and the barrier can't be trusted. By these energies so much of what the capture frees goes to phonons that it would hardly give light, so its peak and width are only for information. In our tests in GaN, this method's emission peaks were 0.15 to 0.9 eV too low.", "That near the conduction-band bottom, and at so high a charge, (0/−2) may not lie in the gap at all, given the error of the correction for the cell's size. Not every starting structure settled in the search for a distortion that traps a hole at a charge of −2, so a lower state at a charge of −1 may have been missed.", "With the Fermi level less than 0.02 eV above the valence-band top its energy is below zero, so it would form until it had pushed the Fermi level back.", "At a charge of +3, where it isn't stable, the last carriers may be the band's own, which only so small a cell holds near the defect. The level (0/−2) lies inside r²SCAN's own conduction band, and would leave the gap if it moved with that edge to HSE06's. Each charge's spin was chosen at a k-point that splits degenerate levels, and in PBEsol unless another came close there, so a higher one may be the true one. Only its likeliest places were calculated, so a lower one may have been missed. Only the nearest neighbours are listed, so longer bonds may be left out."], "on_the_method": {"known_error": "This sort of defect wasn't checked systematically, but donors' levels deeper than 0.1 eV were 0.4 eV from measured ones on average, and anion vacancies' 0.6 eV; formation energies were 0.5 eV off for Schottky and Frenkel pairs, nearly all in halides, and a like calculation of neutral oxygen vacancies was 0.8 eV off."}}, "run_times": {"this_property": ["Our DFT code, r²SCAN single point, 2 runs (10 atoms): 10 s (40 k-points) and 15 s (200 k-points) on 4 vCPUs (AMD EPYC).", "Our DFT code, r²SCAN single point with band energies, 3 runs (10 atoms, 40 k-points): from 10 s (bands at 8 k-points) to 21 s (bands at 63 k-points) on 4 vCPUs (AMD EPYC), summing to 45 s.", "Our DFT code, HSE06 single point with band energies (10 atoms, 100 k-points, bands at 2 k-points): 2.2 min on 16 vCPUs (Intel Xeon).", "Our DFT code, r²SCAN single point with band energies (10 atoms, 135 k-points, bands at 4 k-points): 17 s on 4 vCPUs (Intel Xeon).", "Our DFT code, r²SCAN DFPT Γ-point phonons, permittivity and Born charges with their ground state (10 atoms, 60 k-points, 240-point k-mesh for the density and further k-points of its own for the field's response): 67 s on 16 vCPUs (Intel Xeon).", "pydefect, finite-size charge corrections, 26 runs: 2 to 5 s each on 4 vCPUs, summing to 63 s.", "Its runs, timed or not, include those on the perfect crystal, and any on an element, but not those behind its hull of competing phases."]}}